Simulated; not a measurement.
{"formula": "AgTaO3", "space_group": "R3c", "property": "formation and cohesive energy", "units": {"formation energy": "eV per atom", "cohesive energy": "eV per atom"}, "notes": ["The measured volume is a single paper's, mostly at room temperature, and other papers' can differ from it by 1 or 2%.", "These energies are for 0 K, without zero-point motion, and without spin–orbit coupling unless their method names it.", "The starting structure is a measured one from the Crystallography Open Database, with 10 atoms in the primitive cell.", "A method without structure_from relaxed the crystal itself. Its time sums all of its runs on this crystal, with any search of magnetic orders. A method with structure_from starts from that ground state, whose runs its time leaves out, and so does one with relaxed_again_from, which then relaxes the crystal by its own method. Runs on elements and free atoms, which many crystals share, are mostly left out too. Machines differ, so like runs' times can differ severalfold. K-points are counted before symmetry."], "calculated": {"the local density approximation": [{"method": "LDA", "program": "our DFT code", "notes": ["Its PAW files were made for PBE, and in tests two programs' LDA formation energies typically differed by 0.01 eV per atom, and by 0.02 in oxides."], "values": {"formation energy": -2.243}, "vCPU_hours": 0.049, "longest_run": "Our DFT code, LDA relaxation (10 atoms, 108 k-points, 10 steps): 9 s on 4 vCPUs (AMD EPYC)"}], "GGAs": [{"method": "BLYP", "program": "our DFT code", "values": {"formation energy": -2.116}, "vCPU_hours": 0.037, "longest_run": "Our DFT code, BLYP relaxation (10 atoms, 4×4×4 k-mesh, 9 steps): 8 s on 4 vCPUs (AMD EPYC)"}, {"method": "PBE", "program": "VASP 6.6.1", "values": {"formation energy": -1.977}}, {"method": "PBE", "program": "our DFT code", "values": {"formation energy": -1.978}, "vCPU_hours": 0.034, "longest_run": "Our DFT code, PBE relaxation (10 atoms, 7×7×7 k-mesh, 2 steps): 8 s on 4 vCPUs (AMD EPYC)"}, {"method": "PBEsol", "program": "our DFT code", "values": {"formation energy": -2.019}, "vCPU_hours": 0.038, "longest_run": "Our DFT code, PBEsol relaxation (10 atoms, 4×4×4 k-mesh, 11 steps): 10 s on 4 vCPUs (AMD EPYC)"}, {"method": "PBEsol", "program": "VASP 6.6.1", "values": {"formation energy": -2.022}}, {"method": "revPBE", "program": "our DFT code", "values": {"formation energy": -1.849}, "vCPU_hours": 0.037, "longest_run": "Our DFT code, revPBE relaxation (10 atoms, 4×4×4 k-mesh, 9 steps): 8 s on 4 vCPUs (AMD EPYC)"}, {"method": "RPBE", "program": "our DFT code", "values": {"formation energy": -1.845}, "vCPU_hours": 0.041, "longest_run": "Our DFT code, RPBE relaxation (10 atoms, 4×4×4 k-mesh, 9 steps): 8 s on 4 vCPUs (AMD EPYC)"}], "GGAs with dispersion forces": [{"method": "BEEF-vdW", "program": "VASP 6.6.1", "values": {"formation energy": -2.022}}, {"method": "optB86b-vdW", "program": "VASP 6.6.1", "values": {"formation energy": -2.137}}, {"method": "optB88-vdW", "program": "VASP 6.6.1", "values": {"formation energy": -2.228}}, {"method": "PBE+D3", "program": "our DFT code", "values": {"formation energy": -1.994}, "vCPU_hours": 0.04, "longest_run": "Our DFT code, PBE+D3 relaxation (10 atoms, 4×4×4 k-mesh, 14 steps): 12 s on 4 vCPUs (AMD EPYC)"}, {"method": "rev-vdW-DF2", "program": "VASP 6.6.1", "values": {"formation energy": -2.127}}, {"method": "revPBE+D3", "program": "our DFT code", "values": {"formation energy": -1.892}, "vCPU_hours": 0.039, "longest_run": "Our DFT code, revPBE+D3 relaxation (10 atoms, 4×4×4 k-mesh, 12 steps): 11 s on 4 vCPUs (AMD EPYC)"}, {"method": "rVV10", "program": "VASP 6.6.1", "values": {"formation energy": -2.182}}, {"method": "vdW-DF-cx", "program": "VASP 6.6.1", "values": {"formation energy": -2.071}}, {"method": "vdW-DF2", "program": "VASP 6.6.1", "values": {"formation energy": -2.324}}, {"method": "vdW-DF3-opt2", "program": "VASP 6.6.1", "values": {"formation energy": -2.157}}], "meta-GGAs": [{"method": "LAK", "program": "VASP 6.6.1", "values": {"formation energy": -2.372}}, {"method": "MS2", "program": "VASP 6.6.1", "values": {"formation energy": -1.993}}, {"method": "revTPSS", "program": "VASP 6.6.1", "notes": ["In our tests this functional took one or more elements, which it isn't run on, to energies that seem too low by over 0.1 eV per atom. A compound could do the same."], "values": {"formation energy": -1.953}}, {"method": "r²SCAN", "program": "our DFT code", "values": {"formation energy": -2.232, "cohesive energy": 6.1}, "vCPU_hours": 0.073, "longest_run": "Our DFT code, r²SCAN single point with band energies (10 atoms, 4×4×4 k-mesh, bands at 62 k-points): 9 s on 4 vCPUs (AMD EPYC)"}, {"method": "r²SCAN", "program": "VASP 6.6.1", "values": {"formation energy": -2.238, "cohesive energy": 6.07}}, {"method": "r²SCAN", "program": "ABINIT 10.8.3", "notes": ["With this program's PAW files, the formation energies of some oxides, nitrides and fluorides lay 0.04 to 0.07 eV per atom from another program's in tests."], "values": {"formation energy": -2.223}}, {"method": "r²SCAN+D3", "program": "our DFT code", "values": {"formation energy": -2.241}, "vCPU_hours": 0.066, "longest_run": "Our DFT code, r²SCAN+D3 relaxation (10 atoms, 4×4×4 k-mesh, 10 steps): 11 s on 4 vCPUs (AMD EPYC)"}, {"method": "r²SCAN+D4", "program": "our DFT code", "values": {"formation energy": -2.27}, "vCPU_hours": 0.059, "longest_run": "Our DFT code, r²SCAN+D4 relaxation (10 atoms, 4×4×4 k-mesh, 11 steps): 12 s on 4 vCPUs (AMD EPYC)"}, {"method": "r²SCAN+rVV10", "program": "our DFT code", "values": {"formation energy": -2.274, "cohesive energy": 6.28}, "vCPU_hours": 0.064, "longest_run": "Our DFT code, r²SCAN+rVV10 relaxation (10 atoms, 4×4×4 k-mesh, 9 steps): 11 s on 4 vCPUs (AMD EPYC)"}, {"method": "SCAN", "program": "VASP 6.6.1", "values": {"formation energy": -2.192}}, {"method": "r²SCAN+rVV10, corrected for spin–orbit coupling", "program": "our DFT code", "structure_from": "r²SCAN+rVV10", "spin_orbit_shift_from": {"formation energy": "r²SCAN+rVV10+SOC in our DFT code"}, "values": {"formation energy": -2.268}, "vCPU_hours": 0.036, "longest_run": "Our DFT code, r²SCAN+rVV10+SOC single point with band energies (10 atoms, 4×4×4 k-mesh, bands at 9 k-points): 8 s on 16 vCPUs (AMD EPYC)"}, {"method": "r²SCAN, corrected for spin–orbit coupling", "program": "our DFT code", "structure_from": "r²SCAN", "spin_orbit_shift_from": {"formation energy": "r²SCAN+SOC in our DFT code"}, "values": {"formation energy": -2.226}, "vCPU_hours": 0.013, "longest_run": "Our DFT code, r²SCAN+SOC single point with band energies (10 atoms, 4×4×4 k-mesh, bands at 10 k-points): 12 s on 4 vCPUs (AMD EPYC)"}], "hybrid functionals": [{"method": "B3LYP", "program": "our DFT code", "values": {"formation energy": -2.247}, "vCPU_hours": 0.34, "longest_run": "Our DFT code, B3LYP single point with band energies (10 atoms, 4×4×4 k-mesh, bands at 3 k-points): 33 s on 16 vCPUs (Intel Xeon)"}, {"method": "HSE06", "program": "our DFT code", "values": {"formation energy": -2.09}, "vCPU_hours": 0.35, "longest_run": "Our DFT code, HSE06 relaxation (10 atoms, 50 k-points, 5 steps): 24 s on 16 vCPUs (AMD EPYC)"}, {"method": "HSE06+D3", "program": "our DFT code", "values": {"formation energy": -2.065}, "vCPU_hours": 0.36, "longest_run": "Our DFT code, HSE06+D3 relaxation (10 atoms, 50 k-points, 5 steps): 41 s on 16 vCPUs (Intel Xeon)"}, {"method": "HSEsol", "program": "our DFT code", "values": {"formation energy": -2.136}, "vCPU_hours": 0.56, "longest_run": "Our DFT code, HSEsol relaxation (10 atoms, 50 k-points, 7 steps): 90 s on 16 vCPUs (AMD EPYC)"}, {"method": "PBE0", "program": "our DFT code", "values": {"formation energy": -2.112}, "vCPU_hours": 0.33, "longest_run": "Our DFT code, PBE0 relaxation (10 atoms, 50 k-points, 5 steps): 32 s on 16 vCPUs (Intel Xeon)"}, {"method": "r²SCAN0", "program": "our DFT code", "values": {"formation energy": -2.289}, "vCPU_hours": 0.31, "longest_run": "Our DFT code, r²SCAN0 relaxation (10 atoms, 50 k-points, 5 steps): 31 s on 16 vCPUs (Intel Xeon)"}, {"method": "r²SCANh", "program": "our DFT code", "values": {"formation energy": -2.254}, "vCPU_hours": 0.23, "longest_run": "Our DFT code, r²SCANh single point with band energies (10 atoms, 4×4×4 k-mesh, bands at 2 k-points): 18 s on 16 vCPUs (AMD EPYC)"}, {"method": "HSE06, corrected for spin–orbit coupling", "program": "our DFT code", "structure_from": "HSE06", "spin_orbit_shift_from": {"formation energy": "r²SCAN+SOC in our DFT code"}, "values": {"formation energy": -2.085}, "vCPU_hours": 0.22, "longest_run": "Our DFT code, HSE06+SOC single point with band energies (10 atoms, 3×3×3 k-mesh, bands at 2 k-points): 46 s on 16 vCPUs (AMD EPYC)"}]}, "without_a_value": [{"methods": ["HSE06 in VASP"], "why": "It gave no result. The electrons did not reach self-consistency."}, {"methods": ["AM05 in VASP"], "why": "It ran, and gave no value of this that we count. Its report says: Elemental O couldn't be calculated in AM05, so there is no formation energy."}, {"methods": ["r²SCAN-L in VASP"], "why": "Our set-up doesn't run it."}, {"methods": ["OFR2 in VASP"], "why": "Our set-up doesn't run it."}], "notes_on_the_results": {"notes_on_several_methods": [{"methods": ["LDA", "PBEsol", "optB86b-vdW", "optB88-vdW", "rev-vdW-DF2", "rVV10", "vdW-DF-cx", "vdW-DF3-opt2", "MS2", "revTPSS", "r²SCAN in VASP 6.6.1", "r²SCAN in ABINIT 10.8.3", "r²SCAN+D3", "r²SCAN+D4", "r²SCAN+rVV10", "r²SCAN+rVV10, corrected for spin–orbit coupling", "HSE06+D3", "HSEsol"], "note": "Its relaxed structure has space group R-3c."}, {"methods": ["PBE in VASP 6.6.1", "PBE+D3", "revPBE+D3", "r²SCAN in our DFT code", "r²SCAN, corrected for spin–orbit coupling", "HSE06", "PBE0", "r²SCAN0", "r²SCANh", "HSE06, corrected for spin–orbit coupling"], "note": "Its relaxed structure has space group R-3c, to within 0.1 Å."}]}}